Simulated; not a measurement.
{"formula": "NaPbZnCl5", "space_group": "C2/c", "property": "electric field gradients and quadrupole couplings", "method": {"name": "r²SCAN+rVV10", "program": "dft", "known_error": "In our tests on 74 crystals, 83 quadrupole couplings of various elements lay typically 10% from the measured ones, and within 25% four times in five, though small ones can be far off."}, "notes": ["The gradients are for atoms at rest. Vzz is the tensor's principal value of largest size. A coupling is the size of eQVzz/h, for the isotope's tabulated quadrupole moment Q (Stone, IAEA, INDC(NDS)-0833, 2021). A site's number counts its element's sites in the structure's order.", "Spin–orbit coupling is left out, which can move the gradients at and beside Pb. In our tests it moved some heavy elements' by next to nothing, and Bi's in Bi₂Se₃ by over half.", "We haven't compared a gradient at Pb with measurement, so the known error doesn't cover it.", "The remaining notes are on the crystal's structure and ground state.", "Without spin–orbit coupling, the gap in r²SCAN+rVV10 of a halide of Tl or Pb is typically about 10% too narrow.", "With spin–orbit coupling a gap in r²SCAN+rVV10 is usually too narrow, so it needn't be nearer the real one than the gap without."], "caution": "Some of these results are doubtful; see the notes after them.", "structure": {"cell": {"a": 8.557, "b": 11.563, "c": 8.947, "beta": 112.07}, "sites": [["Na", "4a", 0, 0, 0], ["Pb", "4e", 0, 0.3334, 0.25], ["Zn", "4e", 0, 0.6691, 0.25], ["Cl", "4e", 0, 0.1051, 0.25], ["Cl", "8f", 0.1348, 0.2166, 0.6288], ["Cl", "8f", 0.1687, 0.4393, 0.9573]], "relaxed_in": "r²SCAN+rVV10", "starting_structure": "a calculated one from the Alexandria database"}, "values": {"sites": {"Na": {"Vzz_1e21_V_per_m2": -1.36, "asymmetry": 0.19, "isotope": "23Na", "quadrupole_coupling_size_MHz": 3.43, "highest_NQR_line_MHz": 1.72}, "Pb": {"Vzz_1e21_V_per_m2": -38.1, "asymmetry": 0.92}, "Zn": {"Vzz_1e21_V_per_m2": -1.99, "asymmetry": 0.72, "isotope": "67Zn", "quadrupole_coupling_size_MHz": 5.87, "highest_NQR_line_MHz": 1.63}, "Cl1": {"Vzz_1e21_V_per_m2": 9.64, "asymmetry": 0.42, "Vzz_axis": "along b (towards a neighbouring Pb)", "isotope": "35Cl", "quadrupole_coupling_size_MHz": 19.0, "highest_NQR_line_MHz": 9.8}, "Cl2": {"Vzz_1e21_V_per_m2": 9.06, "asymmetry": 0.5, "Vzz_axis": "at 12° to its shortest bond (to Zn)", "isotope": "35Cl", "quadrupole_coupling_size_MHz": 17.9, "highest_NQR_line_MHz": 9.31}, "Cl3": {"Vzz_1e21_V_per_m2": 8.74, "asymmetry": 0.45, "Vzz_axis": "towards a neighbouring Zn", "isotope": "35Cl", "quadrupole_coupling_size_MHz": 17.3, "highest_NQR_line_MHz": 8.92}}}, "ground_state": {"method": "r²SCAN+rVV10", "program": "dft", "energy_above_hull_meV_per_atom": 62, "magnetic_order": "none"}, "notes_on_the_results": {"notes": ["By Löwdin's projections, Cl1's p orbital along the axis of Vzz holds 1.74 electrons, and the two across it 1.94 each on average; Cl2's p orbital along the axis of Vzz holds 1.79 electrons, and the two across it 1.91 each on average; Cl3's p orbital along the axis of Vzz holds 1.81 electrons, and the two across it 1.91 each on average. These counts move charge from anions to cations, so they compare only between sites with like neighbours, and to about 0.03 electron. In our tests such counts followed large changes of a gradient, but not always those of about 10%.", "Where the asymmetry is near 1, Vzz's sign and axis say little."]}, "run_times": {"this_property": ["r²SCAN+rVV10 single point with electric field gradients (16 atoms, 96 k-points): 13 s on 16 vCPUs (Intel Xeon).", "r²SCAN+rVV10 single point (16 atoms, 96 k-points): 16 s on 16 vCPUs (Intel Xeon).", "Together these used 7.7 vCPU-minutes."]}}